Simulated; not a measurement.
{"material": "amorphous Sc₀.₅Ti₀.₅O₁.₀₇N₀.₄₆ on In₂AsP", "family": "amorphous insulators on silicon, germanium and other cubic channels", "design": {"channel": "In2AsP", "host": "Ti", "guest": "Sc", "share": 0.5, "nitrogen": 0.3}, "what": "one periodic stack of amorphous Sc₀.₅Ti₀.₅O₁.₀₇N₀.₄₆ and In₂AsP(001), with two interfaces", "formula": "In48Sc31Ti31As20N31O74P20", "method": "A stack is periodic, with two abrupt interfaces on In₂AsP(001), and has no native oxide, interlayer, hydrogen or fixed charge. Both of the channel's faces end in In. The insulator has just enough extra anions to take the electrons of the faces' cut bonds. The channel is an unstrained, ordered cell of eight atoms, and not a random alloy. The insulator was melted and quenched between the faces by the learned potential PET-MAD, with every mass set to 25 u, under restraints that keep the channel whole, its back bonds free of anions, the anions apart and the film unpolarised. Then r²SCAN relaxed it for up to about eight steps at one k-point, with the channel's inner planes held, and lined up the two sides by the potentials at their atoms. The insulator's edges are medians over 6 cells of the glass alone, which PET-MAD quenched and r²SCAN relaxed. They are from PBE0 with 1/ε∞ of exact exchange, in one snapshot of PET-MAD's zero-point and 300 K vibrations. The channel's edges are HSE06's at r²SCAN's lattice, with the valence edge raised as spin–orbit coupling raises r²SCAN's. The code is our DFT code, but for the channel's lattice and spin–orbit shift and the glass's ε∞, which are VASP's.", "check_against_measurements": {"summary": "This method failed its check, against internal photoemission from one group on 12 channels and photoemission from seven groups on silicon. Between channels, a change in the insulator's conduction edge over the channel's valence edge was 0.68 eV off (root mean square), where 0.5 was allowed and predicting no change gives 0.70. A change of insulator was 0.69 eV off for electrons, against 0.64, and 0.87 for holes, against 0.92. Without silica, both were about twice as far off as predicting no change. Against internal photoemission, the conduction edges of insulators other than silica lay 0.5 eV too low on silicon, on average, and 0.5 eV too high on germanium. Barriers for holes were 0.7 eV too high on average, and Al₂O₃'s and HfO₂'s on silicon 0.9 to 2.3 eV too high. Nine of the alloy channels weren't compared, SiGe among them. The channel's gap, which the barrier for electrons subtracts, is unchecked, as are the density, the permittivity and the bonds.", "properties": {}}, "caveats": ["The potential feels no long-range field, and it sets where the ions near the interface end up, and so the interface's dipole. Melting eight pairs again in r²SCAN moved their mean barriers by up to 0.7 eV, and the standard errors leave that out.", "A stack has a gap if r²SCAN gives it over 0.3 eV at its one k-point. The others are averaged in, and the mean is unsound if they are the majority.", "By our own rule, a cell is partly crystallised if its cations' strongest Bragg peak is over half a perfect crystal's. Glassy ones have 0.15 to 0.4 of it, and some lie between.", "The hybrid's gaps of these glasses can miss those of real films by about 2 eV either way. Silica's is 9.9 eV against a measured 8.9 (Afanas'ev and Stesmans, 2000)."], "this_stack": {"electron_barrier_ev": 1.772, "hole_barrier_ev": 1.177, "r2scan_gap_at_one_k_point_ev": 1.295}, "mean_of_all_stacks": {"electron_barrier_ev": 1.579, "hole_barrier_ev": 1.369, "percent_with_a_gap": 90.0}, "partly_crystallised": false, "strongest_bragg_peak_of_the_cations": 0.192, "mean_atom_of_the_channel_faces": {"bonds_to_insulator_anions": 2.25, "bonds_to_insulator_cations": 0.5, "bonds_along_the_face": 0.0, "share_with_under_four_bonds": 0.0}, "largest_force_left_ev_angstrom": 0.34, "quench_ps": 13.8, "structure_from_learned_potential": {"lattice_angstrom": [[12.012, 0.0, 0.0], [0.0, 12.012, 0.0], [0.0, 0.0, 31.659]], "sites_fractional": [["In", 0.9796, 0.9691, 0.4789], ["In", 0.2936, 0.2833, 0.4661], ["In", 0.0389, 0.5372, 0.4829], ["In", 0.2333, 0.7623, 0.4808], ["In", 0.5315, 0.9997, 0.4882], ["In", 0.7172, 0.2472, 0.4953], ["In", 0.506, 0.498, 0.466], ["In", 0.7413, 0.7656, 0.4748], ["P", 0.1359, 0.3929, 0.4293], ["As", 0.397, 0.1195, 0.4294], ["P", 0.1266, 0.8813, 0.4279], ["As", 0.3696, 0.6363, 0.4286], ["P", 0.6357, 0.3645, 0.4287], ["As", 0.8725, 0.1359, 0.4393], ["P", 0.6235, 0.8854, 0.4254], ["As", 0.8763, 0.6223, 0.4329], ["In", 0.0066, 0.2532, 0.3847], ["In", 0.2529, 0.0079, 0.381], ["In", 0.0035, 0.7486, 0.3812], ["In", 0.2514, 0.5074, 0.3782], ["In", 0.5087, 0.2506, 0.3792], ["In", 0.7543, 0.0109, 0.3819], ["In", 0.5054, 0.7534, 0.3796], ["In", 0.7508, 0.4994, 0.3814], ["P", 0.125, 0.125, 0.332], ["As", 0.375, 0.375, 0.332], ["P", 0.125, 0.625, 0.332], ["As", 0.375, 0.875, 0.332], ["P", 0.625, 0.125, 0.332], ["As", 0.875, 0.375, 0.332], ["P", 0.625, 0.625, 0.332], ["As", 0.875, 0.875, 0.332], ["In", 0.004, 0.0, 0.2846], ["In", 0.246, 0.25, 0.2846], ["In", 0.004, 0.5, 0.2846], ["In", 0.246, 0.75, 0.2846], ["In", 0.504, 0.0, 0.2846], ["In", 0.746, 0.25, 0.2846], ["In", 0.504, 0.5, 0.2846], ["In", 0.746, 0.75, 0.2846], ["P", 0.125, 0.375, 0.2371], ["As", 0.375, 0.125, 0.2371], ["P", 0.125, 0.875, 0.2371], ["As", 0.375, 0.625, 0.2371], ["P", 0.625, 0.375, 0.2371], ["As", 0.875, 0.125, 0.2371], ["P", 0.625, 0.875, 0.2371], ["As", 0.875, 0.625, 0.2371], ["In", 0.004, 0.25, 0.1897], ["In", 0.246, 0.0, 0.1897], ["In", 0.004, 0.75, 0.1897], ["In", 0.246, 0.5, 0.1897], ["In", 0.504, 0.25, 0.1897], ["In", 0.746, 0.0, 0.1897], ["In", 0.504, 0.75, 0.1897], ["In", 0.746, 0.5, 0.1897], ["P", 0.125, 0.125, 0.1423], ["As", 0.375, 0.375, 0.1423], ["P", 0.125, 0.625, 0.1423], ["As", 0.375, 0.875, 0.1423], ["P", 0.625, 0.125, 0.1423], ["As", 0.875, 0.375, 0.1423], ["P", 0.625, 0.625, 0.1423], ["As", 0.875, 0.875, 0.1423], ["In", 0.0045, 0.9963, 0.0924], ["In", 0.252, 0.2399, 0.0947], ["In", 0.9997, 0.5079, 0.0949], ["In", 0.2411, 0.7518, 0.0943], ["In", 0.4941, 0.0104, 0.0927], ["In", 0.7514, 0.2425, 0.0969], ["In", 0.505, 0.5027, 0.0965], ["In", 0.7438, 0.7551, 0.0922], ["P", 0.1292, 0.3777, 0.054], ["As", 0.3721, 0.1294, 0.039], ["P", 0.1063, 0.8543, 0.0426], ["As", 0.3854, 0.6378, 0.0466], ["P", 0.6211, 0.3645, 0.0542], ["As", 0.8769, 0.1291, 0.0419], ["P", 0.6297, 0.8979, 0.0419], ["As", 0.8711, 0.6295, 0.0414], ["In", 0.0011, 0.2788, 0.003], ["In", 0.2402, 0.9767, 0.0036], ["In", 0.9829, 0.7386, 0.9798], ["In", 0.2753, 0.4792, 0.0105], ["In", 0.5122, 0.2948, 0.9892], ["In", 0.7113, 0.0589, 0.9927], ["In", 0.4894, 0.7916, 0.9993], ["In", 0.7588, 0.4653, 0.0072], ["N", 0.7789, 0.2042, 0.8084], ["O", 0.1911, 0.2486, 0.8613], ["O", 0.8718, 0.9898, 0.6679], ["O", 0.6115, 0.8434, 0.5217], ["N", 0.1143, 0.668, 0.5204], ["N", 0.4561, 0.5099, 0.8064], ["Sc", 0.6462, 0.2746, 0.7642], ["Ti", 0.6878, 0.46, 0.9099], ["Sc", 0.0998, 0.8663, 0.9017], ["Sc", 0.2175, 0.5886, 0.7341], ["O", 0.3559, 0.8413, 0.6518], ["N", 0.6668, 0.3143, 0.8803], ["N", 0.9061, 0.4716, 0.7055], ["Sc", 0.3646, 0.8778, 0.5837], ["Sc", 0.6278, 0.1415, 0.8961], ["N", 0.111, 0.8641, 0.6664], ["Sc", 0.9663, 0.4112, 0.9166], ["O", 0.9082, 0.4479, 0.6243], ["Ti", 0.8251, 0.3565, 0.6745], ["Sc", 0.3361, 0.7505, 0.9153], ["Sc", 0.7494, 0.9527, 0.5511], ["Ti", 0.3056, 0.1098, 0.5487], ["Ti", 0.8392, 0.0864, 0.6211], ["O", 0.9082, 0.3775, 0.7922], ["Ti", 0.8227, 0.7347, 0.7672], ["O", 0.6268, 0.6657, 0.6586], ["N", 0.7142, 0.6369, 0.749], ["Sc", 0.3025, 0.0939, 0.7536], ["O", 0.8441, 0.6307, 0.5537], ["O", 0.7574, 0.0472, 0.9285], ["O", 0.4481, 0.5712, 0.5587], ["O", 0.0291, 0.4167, 0.5313], ["O", 0.0269, 0.185, 0.7987], ["Sc", 0.8697, 0.6738, 0.8873], ["O", 0.0465, 0.2242, 0.7039], ["Ti", 0.1625, 0.3366, 0.7158], ["Ti", 0.8273, 0.9306, 0.9006], ["N", 0.4965, 0.7343, 0.7401], ["O", 0.6778, 0.4157, 0.805], ["Ti", 0.5486, 0.334, 0.662], ["N", 0.749, 0.8878, 0.7802], ["N", 0.0492, 0.7229, 0.8657], ["Sc", 0.2425, 0.3593, 0.9228], ["O", 0.2999, 0.4532, 0.7102], ["Ti", 0.6071, 0.9068, 0.626], ["O", 0.1129, 0.0071, 0.8583], ["Ti", 0.5537, 0.0693, 0.7], ["O", 0.0833, 0.2689, 0.9438], ["N", 0.8679, 0.852, 0.5112], ["O", 0.8537, 0.2396, 0.6315], ["O", 0.344, 0.8957, 0.7798], ["O", 0.3834, 0.9922, 0.526], ["Sc", 0.7671, 0.954, 0.7188], ["Sc", 0.4114, 0.7403, 0.7957], ["Ti", 0.5686, 0.1554, 0.5855], ["N", 0.7794, 0.3871, 0.5312], ["O", 0.1891, 0.4977, 0.9559], ["O", 0.4653, 0.1128, 0.8832], ["O", 0.1763, 0.0027, 0.9406], ["O", 0.6872, 0.3984, 0.6619], ["Sc", 0.2707, 0.4715, 0.645], ["Sc", 0.0852, 0.3549, 0.828], ["O", 0.248, 0.2238, 0.6538], ["O", 0.6322, 0.4255, 0.9618], ["O", 0.1193, 0.864, 0.7962], ["O", 0.9811, 0.8808, 0.7292], ["O", 0.7936, 0.7948, 0.704], ["N", 0.3056, 0.8821, 0.8745], ["O", 0.5871, 0.3038, 0.5842], ["O", 0.2564, 0.4409, 0.5786], ["N", 0.6439, 0.0924, 0.7493], ["Ti", 0.3518, 0.213, 0.8606], ["Ti", 0.9641, 0.5035, 0.7629], ["O", 0.1791, 0.7501, 0.9395], ["N", 0.4067, 0.1934, 0.5788], ["Sc", 0.0058, 0.0103, 0.8074], ["O", 0.5265, 0.3394, 0.721], ["O", 0.7255, 0.6177, 0.9269], ["N", 0.248, 0.6445, 0.7998], ["O", 0.1439, 0.6026, 0.6707], ["Ti", 0.2242, 0.7543, 0.6565], ["O", 0.2555, 0.0226, 0.5955], ["O", 0.4903, 0.2761, 0.8038], ["Ti", 0.7311, 0.0451, 0.7991], ["O", 0.0394, 0.5315, 0.818], ["O", 0.5922, 0.1592, 0.9609], ["Ti", 0.6113, 0.6924, 0.8987], ["Sc", 0.275, 0.6364, 0.5642], ["O", 0.0513, 0.0787, 0.6391], ["Sc", 0.1036, 0.9345, 0.6021], ["O", 0.3049, 0.0894, 0.8185], ["Ti", 0.8, 0.3384, 0.8436], ["O", 0.8823, 0.3801, 0.9721], ["Ti", 0.1345, 0.8635, 0.7325], ["N", 0.5341, 0.1808, 0.6547], ["O", 0.3015, 0.608, 0.8856], ["Sc", 0.9099, 0.3497, 0.574], ["O", 0.4171, 0.3804, 0.5024], ["O", 0.1166, 0.4402, 0.8851], ["O", 0.1164, 0.3936, 0.6601], ["O", 0.8899, 0.0674, 0.7532], ["O", 0.9748, 0.6681, 0.7635], ["Ti", 0.1515, 0.3386, 0.5518], ["N", 0.3931, 0.3599, 0.8754], ["O", 0.6589, 0.5609, 0.5877], ["O", 0.9728, 0.596, 0.9333], ["Sc", 0.3538, 0.0124, 0.9173], ["Ti", 0.634, 0.7308, 0.711], ["N", 0.6902, 0.0421, 0.6106], ["N", 0.248, 0.7579, 0.7184], ["O", 0.7949, 0.2754, 0.7238], ["O", 0.1578, 0.0191, 0.7365], ["Ti", 0.5241, 0.39, 0.8439], ["O", 0.2921, 0.1713, 0.9172], ["O", 0.5007, 0.723, 0.9371], ["O", 0.4814, 0.9904, 0.6086], ["O", 0.6555, 0.012, 0.8464], ["Sc", 0.4335, 0.3722, 0.566], ["O", 0.9141, 0.6576, 0.6513], ["Sc", 0.126, 0.1409, 0.9038], ["O", 0.4465, 0.4308, 0.6343], ["Ti", 0.6856, 0.8258, 0.8332], ["N", 0.4037, 0.0422, 0.7059], ["Sc", 0.6372, 0.5878, 0.8038], ["O", 0.3612, 0.3622, 0.973], ["O", 0.8832, 0.9793, 0.8477], ["O", 0.375, 0.896, 0.9652], ["N", 0.5559, 0.7384, 0.8389], ["O", 0.731, 0.8289, 0.6018], ["N", 0.7227, 0.8144, 0.8927], ["N", 0.1003, 0.4471, 0.7465], ["O", 0.2148, 0.7876, 0.5932], ["Ti", 0.8977, 0.2238, 0.7699], ["Ti", 0.9905, 0.7823, 0.5426], ["Sc", 0.3681, 0.1089, 0.6403], ["O", 0.9727, 0.8189, 0.5982], ["Ti", 0.7329, 0.535, 0.5379], ["O", 0.2745, 0.2538, 0.745], ["Ti", 0.0875, 0.6802, 0.8129], ["O", 0.5876, 0.5329, 0.8755], ["Ti", 0.2514, 0.942, 0.8255], ["Sc", 0.0129, 0.0516, 0.7014], ["N", 0.6389, 0.1038, 0.5273], ["Ti", 0.3141, 0.5239, 0.833], ["Sc", 0.4034, 0.8603, 0.7118], ["Ti", 0.1008, 0.2266, 0.6414], ["O", 0.8847, 0.0451, 0.5706], ["O", 0.6243, 0.6139, 0.5014], ["Ti", 0.9932, 0.5262, 0.6628], ["O", 0.8288, 0.4766, 0.8814], ["O", 0.5103, 0.77, 0.5932], ["N", 0.9377, 0.8527, 0.9304], ["N", 0.783, 0.6951, 0.825], ["Ti", 0.5116, 0.7177, 0.537], ["N", 0.2184, 0.2212, 0.5217], ["O", 0.2527, 0.4057, 0.806], ["N", 0.0613, 0.2646, 0.5876], ["O", 0.3286, 0.6222, 0.6279], ["Sc", 0.505, 0.6015, 0.6198], ["Sc", 0.9398, 0.8181, 0.6667], ["N", 0.367, 0.7592, 0.5274], ["Sc", 0.1337, 0.6009, 0.9093], ["O", 0.9371, 0.2982, 0.8698], ["Sc", 0.7722, 0.669, 0.614], ["Sc", 0.3907, 0.3745, 0.7616], ["N", 0.6034, 0.9155, 0.6864], ["O", 0.0787, 0.9087, 0.5348]]}, "structure_after_r2scan": {"lattice_angstrom": [[12.012, 0.0, 0.0], [0.0, 12.012, 0.0], [0.0, 0.0, 31.659]], "sites_fractional": [["In", 0.9643, 0.962, 0.4799], ["In", 0.2816, 0.2728, 0.4657], ["In", 0.0251, 0.525, 0.4824], ["In", 0.2189, 0.7539, 0.4815], ["In", 0.5142, 0.9861, 0.4869], ["In", 0.6986, 0.2331, 0.4943], ["In", 0.4893, 0.4863, 0.4655], ["In", 0.7264, 0.7524, 0.4744], ["P", 0.1289, 0.3878, 0.4288], ["As", 0.3883, 0.1131, 0.4286], ["P", 0.1159, 0.8777, 0.4288], ["As", 0.3607, 0.6322, 0.4288], ["P", 0.6245, 0.3584, 0.4281], ["As", 0.8639, 0.131, 0.44], ["P", 0.6168, 0.8793, 0.425], ["As", 0.8675, 0.6154, 0.4324], ["In", 0.0016, 0.2486, 0.3852], ["In", 0.2456, 0.0014, 0.3814], ["In", 0.9978, 0.7431, 0.3819], ["In", 0.2466, 0.5027, 0.3783], ["In", 0.5013, 0.2442, 0.3789], ["In", 0.7496, 0.0061, 0.3825], ["In", 0.4995, 0.7471, 0.3799], ["In", 0.7432, 0.4924, 0.3816], ["P", 0.125, 0.125, 0.332], ["As", 0.375, 0.375, 0.332], ["P", 0.125, 0.625, 0.332], ["As", 0.375, 0.875, 0.332], ["P", 0.625, 0.125, 0.332], ["As", 0.875, 0.375, 0.332], ["P", 0.625, 0.625, 0.332], ["As", 0.875, 0.875, 0.332], ["In", 0.004, 0.0, 0.2846], ["In", 0.246, 0.25, 0.2846], ["In", 0.004, 0.5, 0.2846], ["In", 0.246, 0.75, 0.2846], ["In", 0.504, 0.0, 0.2846], ["In", 0.746, 0.25, 0.2846], ["In", 0.504, 0.5, 0.2846], ["In", 0.746, 0.75, 0.2846], ["P", 0.125, 0.375, 0.2371], ["As", 0.375, 0.125, 0.2371], ["P", 0.125, 0.875, 0.2371], ["As", 0.375, 0.625, 0.2371], ["P", 0.625, 0.375, 0.2371], ["As", 0.875, 0.125, 0.2371], ["P", 0.625, 0.875, 0.2371], ["As", 0.875, 0.625, 0.2371], ["In", 0.004, 0.25, 0.1897], ["In", 0.246, 0.0, 0.1897], ["In", 0.004, 0.75, 0.1897], ["In", 0.246, 0.5, 0.1897], ["In", 0.504, 0.25, 0.1897], ["In", 0.746, 0.0, 0.1897], ["In", 0.504, 0.75, 0.1897], ["In", 0.746, 0.5, 0.1897], ["P", 0.125, 0.125, 0.1423], ["As", 0.375, 0.375, 0.1423], ["P", 0.125, 0.625, 0.1423], ["As", 0.375, 0.875, 0.1423], ["P", 0.625, 0.125, 0.1423], ["As", 0.875, 0.375, 0.1423], ["P", 0.625, 0.625, 0.1423], ["As", 0.875, 0.875, 0.1423], ["In", 0.0013, 0.0018, 0.0921], ["In", 0.2509, 0.2406, 0.0943], ["In", 0.9988, 0.5075, 0.0939], ["In", 0.2453, 0.7492, 0.094], ["In", 0.4973, 0.0078, 0.0925], ["In", 0.7493, 0.2469, 0.0952], ["In", 0.5065, 0.502, 0.0954], ["In", 0.7505, 0.7499, 0.0906], ["P", 0.1264, 0.3758, 0.0524], ["As", 0.3788, 0.1326, 0.04], ["P", 0.1163, 0.8652, 0.0446], ["As", 0.3895, 0.64, 0.0446], ["P", 0.6292, 0.3753, 0.0514], ["As", 0.8771, 0.1353, 0.0393], ["P", 0.6345, 0.896, 0.0419], ["As", 0.8812, 0.6305, 0.0371], ["In", 0.9968, 0.289, 0.9976], ["In", 0.2516, 0.9808, 0.0025], ["In", 0.0142, 0.7538, 0.9836], ["In", 0.2761, 0.479, 0.0111], ["In", 0.5152, 0.2864, 0.9901], ["In", 0.7098, 0.0571, 0.9925], ["In", 0.4962, 0.7941, 0.997], ["In", 0.757, 0.4808, 0.9967], ["N", 0.7713, 0.1874, 0.8061], ["O", 0.1956, 0.2252, 0.851], ["O", 0.8428, 0.9699, 0.6659], ["O", 0.5958, 0.826, 0.5216], ["N", 0.0991, 0.6557, 0.5196], ["N", 0.4331, 0.5102, 0.8053], ["Sc", 0.6314, 0.2627, 0.7638], ["Ti", 0.6859, 0.432, 0.9074], ["Sc", 0.1116, 0.8714, 0.9023], ["Sc", 0.1787, 0.5769, 0.7362], ["O", 0.3404, 0.8262, 0.6524], ["N", 0.6862, 0.2874, 0.8832], ["N", 0.8942, 0.454, 0.7012], ["Sc", 0.3483, 0.8597, 0.583], ["Sc", 0.6261, 0.1253, 0.8949], ["N", 0.0833, 0.8359, 0.6671], ["Sc", 0.9744, 0.4122, 0.91], ["O", 0.8902, 0.4319, 0.62], ["Ti", 0.8082, 0.3393, 0.6719], ["Sc", 0.3396, 0.7527, 0.9177], ["Sc", 0.7303, 0.9377, 0.5497], ["Ti", 0.2845, 0.093, 0.5473], ["Ti", 0.8261, 0.0708, 0.6185], ["O", 0.8798, 0.3669, 0.7865], ["Ti", 0.8368, 0.7459, 0.7626], ["O", 0.6239, 0.6186, 0.6568], ["N", 0.7548, 0.6062, 0.7548], ["Sc", 0.2506, 0.0783, 0.7458], ["O", 0.8225, 0.6163, 0.5501], ["O", 0.7593, 0.0374, 0.9292], ["O", 0.4266, 0.5556, 0.5582], ["O", 0.0121, 0.4002, 0.5293], ["O", 0.0175, 0.1736, 0.7935], ["Sc", 0.9013, 0.6891, 0.8901], ["O", 0.0222, 0.2018, 0.7034], ["Ti", 0.1355, 0.3201, 0.7156], ["Ti", 0.8352, 0.9238, 0.9026], ["N", 0.5149, 0.703, 0.7334], ["O", 0.6586, 0.3969, 0.806], ["Ti", 0.5281, 0.3148, 0.6612], ["N", 0.7387, 0.874, 0.7772], ["N", 0.0635, 0.723, 0.869], ["Sc", 0.2558, 0.3577, 0.9247], ["O", 0.2711, 0.4426, 0.7107], ["Ti", 0.5914, 0.9036, 0.6259], ["O", 0.0783, 0.0117, 0.8669], ["Ti", 0.5204, 0.0625, 0.704], ["O", 0.0827, 0.2788, 0.9389], ["N", 0.8526, 0.8411, 0.5095], ["O", 0.8418, 0.2231, 0.6292], ["O", 0.3748, 0.8259, 0.7847], ["O", 0.3631, 0.9799, 0.5225], ["Sc", 0.733, 0.9396, 0.716], ["Sc", 0.4669, 0.6863, 0.7941], ["Ti", 0.5482, 0.1388, 0.5841], ["N", 0.7615, 0.3702, 0.5299], ["O", 0.1912, 0.4928, 0.9558], ["O", 0.4619, 0.1118, 0.8778], ["O", 0.1839, 0.008, 0.9413], ["O", 0.6688, 0.3768, 0.6596], ["Sc", 0.2483, 0.4596, 0.6461], ["Sc", 0.0899, 0.3359, 0.8221], ["O", 0.2209, 0.1839, 0.6543], ["O", 0.6272, 0.4049, 0.9594], ["O", 0.114, 0.8478, 0.7968], ["O", 0.9356, 0.8504, 0.7279], ["O", 0.755, 0.7759, 0.7001], ["N", 0.2959, 0.8786, 0.8768], ["O", 0.5648, 0.2871, 0.5853], ["O", 0.2372, 0.4258, 0.5784], ["N", 0.6213, 0.0815, 0.7515], ["Ti", 0.3573, 0.2246, 0.8563], ["Ti", 0.9416, 0.4902, 0.7617], ["O", 0.1811, 0.7466, 0.9454], ["N", 0.386, 0.1762, 0.5775], ["Sc", 0.0105, 0.0024, 0.8113], ["O", 0.5092, 0.3215, 0.7205], ["O", 0.7256, 0.5926, 0.9329], ["N", 0.2153, 0.6211, 0.8012], ["O", 0.124, 0.5825, 0.6666], ["Ti", 0.2147, 0.735, 0.6562], ["O", 0.2374, 0.0017, 0.5941], ["O", 0.4636, 0.273, 0.8061], ["Ti", 0.7181, 0.0347, 0.7971], ["O", 0.9906, 0.5383, 0.8161], ["O", 0.5841, 0.1446, 0.96], ["Ti", 0.6282, 0.6776, 0.902], ["Sc", 0.2585, 0.6195, 0.5639], ["O", 0.0204, 0.0556, 0.6369], ["Sc", 0.0874, 0.9137, 0.6024], ["O", 0.273, 0.0304, 0.8047], ["Ti", 0.8008, 0.3186, 0.8422], ["O", 0.8788, 0.3836, 0.9636], ["Ti", 0.0977, 0.8209, 0.7287], ["N", 0.5062, 0.162, 0.6547], ["O", 0.3059, 0.6156, 0.8847], ["Sc", 0.8932, 0.3301, 0.5714], ["O", 0.4031, 0.3679, 0.5022], ["O", 0.1419, 0.4448, 0.8764], ["O", 0.1005, 0.3703, 0.6596], ["O", 0.8659, 0.0538, 0.7497], ["O", 0.0213, 0.6634, 0.7497], ["Ti", 0.1341, 0.3238, 0.5508], ["N", 0.3871, 0.3654, 0.8758], ["O", 0.6342, 0.5455, 0.5823], ["O", 0.9794, 0.5781, 0.9265], ["Sc", 0.3528, 0.016, 0.914], ["Ti", 0.6508, 0.6629, 0.7119], ["N", 0.6744, 0.0334, 0.6079], ["N", 0.2326, 0.7401, 0.7175], ["O", 0.7756, 0.2609, 0.7214], ["O", 0.1146, 0.9846, 0.7353], ["Ti", 0.5095, 0.4072, 0.8379], ["O", 0.2931, 0.1799, 0.915], ["O", 0.5091, 0.7242, 0.935], ["O", 0.4653, 0.9754, 0.6038], ["O", 0.6541, 0.9958, 0.8466], ["Sc", 0.4102, 0.3531, 0.5663], ["O", 0.8863, 0.6417, 0.6482], ["Sc", 0.1299, 0.1438, 0.9023], ["O", 0.4242, 0.413, 0.6345], ["Ti", 0.7177, 0.8174, 0.8348], ["N", 0.373, 0.0171, 0.708], ["Sc", 0.7189, 0.5675, 0.8168], ["O", 0.3646, 0.3603, 0.9754], ["O", 0.8714, 0.9528, 0.8456], ["O", 0.3819, 0.8992, 0.9636], ["N", 0.6078, 0.7037, 0.8373], ["O", 0.7139, 0.8152, 0.603], ["N", 0.7373, 0.8001, 0.8965], ["N", 0.0768, 0.4175, 0.7527], ["O", 0.1974, 0.772, 0.5936], ["Ti", 0.8842, 0.2074, 0.765], ["Ti", 0.9745, 0.7705, 0.5404], ["Sc", 0.3473, 0.082, 0.6397], ["O", 0.9535, 0.8047, 0.596], ["Ti", 0.7141, 0.5183, 0.5344], ["O", 0.2512, 0.2423, 0.7426], ["Ti", 0.0708, 0.6745, 0.8139], ["O", 0.5871, 0.5153, 0.8759], ["Ti", 0.2658, 0.8862, 0.8177], ["Sc", 0.9825, 0.0279, 0.701], ["N", 0.6193, 0.0905, 0.526], ["Ti", 0.2869, 0.5151, 0.8355], ["Sc", 0.3994, 0.8323, 0.7139], ["Ti", 0.0768, 0.2029, 0.641], ["O", 0.8655, 0.0336, 0.5665], ["O", 0.606, 0.6, 0.4991], ["Ti", 0.9726, 0.5133, 0.6579], ["O", 0.812, 0.4703, 0.8695], ["O", 0.4947, 0.7496, 0.5939], ["N", 0.948, 0.8443, 0.9312], ["N", 0.8382, 0.7122, 0.822], ["Ti", 0.4962, 0.7005, 0.5378], ["N", 0.2025, 0.2078, 0.5197], ["O", 0.247, 0.3916, 0.8036], ["N", 0.0478, 0.2465, 0.5865], ["O", 0.3121, 0.6091, 0.6279], ["Sc", 0.4883, 0.5812, 0.6193], ["Sc", 0.9075, 0.8018, 0.6618], ["N", 0.3517, 0.7462, 0.5282], ["Sc", 0.1437, 0.5998, 0.9103], ["O", 0.9476, 0.2981, 0.8638], ["Sc", 0.7479, 0.6512, 0.6101], ["Sc", 0.3669, 0.3639, 0.7592], ["N", 0.5761, 0.9236, 0.684], ["O", 0.0643, 0.8956, 0.5346]]}, "definitions": "The barrier for holes is the channel's valence edge less the insulator's, and that for electrons is the insulator's conduction edge less the channel's. By our own rule, the glass's valence edge passes over one filled level for every 20 anions, which in oxides usually puts it 0.2 to 0.7 eV under the highest, and with nitrogen can put it further. Its conduction edge passes over up to as many empty levels that are spread over fewer than ten atoms.", "run_times": ["r²SCAN and HSE06 on the channel's crystal in our DFT code (8 atoms): 118 s on 16 vCPUs (AMD EPYC).", "melt, quench and vibrations of the glass with PET-MAD, 6 runs (106 atoms): 1,530 to 4,937 s each on 4 vCPUs (AMD EPYC).", "r²SCAN relaxation of the glass in our DFT code, 6 runs (106 atoms): 172 to 680 s each on 16 vCPUs (AMD EPYC, Intel Xeon).", "levels of the glass in our DFT code, once with HSE06 and twice with dielectric-dependent PBE0, 6 runs (106 atoms): 257 to 718 s each on 16 vCPUs (AMD EPYC, Intel Xeon).", "melt and quench of the insulator on the channel with PET-MAD, 10 runs (255 atoms): 918 to 1,456 s each on 16 vCPUs (AMD EPYC).", "r²SCAN relaxation of the stack in our DFT code, 10 runs (255 atoms): 336 to 811 s each on 16 vCPUs (AMD EPYC, Intel Xeon)."]}